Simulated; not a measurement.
{"formula": "CaBi3O7", "space_group": "Pnma", "property": "orbital make-up of the electronic states", "method": {"name": "r²SCAN, with Löwdin's projections of the states", "program": "our DFT code", "known_error": "In our tests on 61 crystals, our DFT code and VASP agreed within 0.05 eV on a centre and 1 point on a share nine times in ten, but another choice of orbitals often changes a share by 10 to 60% of itself, and typically moves a centre by 0.1 eV, or by 0.3 for an early metal's d and 0.7 for a metal's p."}, "notes": ["Our DFT code projects the states on free atoms' orbitals, made orthogonal by Löwdin's method, and our own script averages over energy, so counts and shares are approximate.", "A shell's centre is the mean energy of the middle 80% of its filled states, over all its element's atoms, and its marks are the means around their 10% and 90% points. Its count includes its share of the bonds, so a formally empty shell has one too.", "What a shell has below the lowest energy that is counted, as in the 2s bands of N, O and F, is left out, so its count can be short.", "Energies are from the Fermi level, and states are counted down to −12 eV, or −17 for Bi 6s. A shell may have gaps between its marks, so its centre is a mean and needn't be a level. Weight in a distant band can pull a mark far out, and the centre too.", "Densities of states are of both spins, and are converged to about 5%, except beside narrow peaks and in dips. Those at the Fermi level are averaged over about 0.1 eV, so beside a steep edge they take in its tail.", "The rest of the states lies in shells that aren't named, such as most elements' outer s, or in no orbital, as between the atoms. Most metals' empty p shells aren't projected on, so their neighbours' counts and shares take in part of that weight.", "The empty d shell of Ca is projected on for the shares, and not for the counts.", "The d shell of Ca is wide enough to take in part of the neighbours' states, so its weight at the Fermi level can be too high.", "These states are calculated without spin–orbit coupling, which would split Bi 6p."], "caution": "The crystal's structure or ground state is in some doubt; see the notes after the results.", "structure": {"cell": {"a": 10.975, "b": 10.996, "c": 5.638}, "sites": [["Ca", "4c", 0.1526, 0.25, 0.2], ["Bi", "4c", 0.36, 0.25, 0.7037], ["Bi", "8d", 0.1288, 0.0125, 0.6631], ["O", "4c", 0.0429, 0.25, 0.8201], ["O", "8d", 0.0431, 0.0832, 0.3418], ["O", "8d", 0.2107, 0.6244, 0.9642], ["O", "8d", 0.2138, 0.6281, 0.4552]], "relaxed_in": "r²SCAN", "starting_structure": "a calculated one from the Alexandria database"}, "values": {"filled_shells": {"Bi 6s": {"electrons_per_atom": 1.4, "centre_eV": -8.65, "lower_mark_eV": -10.3, "upper_mark_eV": -1.8}, "Bi 6p": {"electrons_per_atom": 1.2, "centre_eV": -4.02, "lower_mark_eV": -5.1, "upper_mark_eV": -2.1}, "O 2p": {"electrons_per_atom": 5.0, "centre_eV": -2.56, "lower_mark_eV": -5.4, "upper_mark_eV": -1.1}}, "states_at_the_fermi_level_per_eV_per_atom": 0.26, "mean_states_per_eV_per_atom_in_ranges_from_the_fermi_level": {"−1.5 to 0 eV": 0.56, "−0.3 to 0 eV": 0.35, "0 to 0.3 eV": 0.25, "0 to 1.5 eV": 0.11}, "shares_at_the_fermi_level_percent": {"O 2p": 69, "Bi 6s": 20, "Bi 6p": 7, "Ca 3d": 1, "the rest": 2}, "states_at_the_fermi_level_per_eV_per_atom_of_its_element": {"Ca 3d": 0.031, "Bi 6s": 0.19, "Bi 6p": 0.07, "O 2p": 0.29}}, "ground_state": {"method": "r²SCAN", "program": "our DFT code", "energy_above_hull_meV_per_atom": 112, "magnetic_order": "none"}, "notes_on_the_results": {"notes": ["Within 1.5 eV of the Fermi level the density of states, per eV and atom and averaged over about 0.1 eV, is highest (1.58) at the lower end of that range. Unaveraged, it is under 0.002, as in a gap or a very light band, from about +0.42 to +0.82 eV.", "The remaining notes are on the crystal's structure and ground state.", "The ground state's Fermi level lies about 0.4 eV below a gap of about 0.4 eV, with 4 holes between them for every 44 atoms.", "By the formula's charges, its Bi has a partly filled s shell, so in the real crystal those ions may split into two valences and open a gap. In our tests BaBiO₃, SrBiO₃ and BiO₂ were metals with one Bi site, but had gaps in lower forms with two."]}, "run_times": {"this_property": ["Our DFT code, r²SCAN single point with density of states, 2 runs (44 atoms, 112 k-points, 432-point k-mesh for the density of states): 5.4 to 6.2 min each on 16 vCPUs (AMD EPYC).", "Of these, the runs added for the analysis of the shells (methods run: r²SCAN) used 1.7 vCPU-hours.", "Of these, the runs added for the analysis of the Fermi level (methods run: r²SCAN) used 86 vCPU-minutes.", "A calculation may also rest on runs that weren't added for it."]}}